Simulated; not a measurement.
{"formula": "C", "space_group": "P6_3/mmc", "property": "relaxed structure and ground state", "method": {"name": "revPBE", "program": "dft", "in_general": "The crystal is relaxed with density functional theory in a plane-wave PAW code, using revPBE, a GGA functional, with spin. DFT starts from a learned potential's guess (PET-MAD or PET-OMat) where that lies near the starting structure, and from the starting structure too where the guess goes far. A few collinear magnetic orders are tried wherever a moment survives, and the relaxation keeps the starting symmetry unless such an order lowers it. All this is at 0 K, for perfectly ordered crystals, without zero-point energy, spin–orbit coupling, a Hubbard U or long-range dispersion forces."}, "caution": "Some of these results are doubtful; see the notes after them.", "structure": {"cell": {"a": 2.475, "c": 11.107}, "sites": [["C", "2b", 0, 0, 0.25], ["C", "2c", "1/3", "2/3", 0.25]], "relaxed_in": "revPBE", "starting_structure": "a measured one from the Crystallography Open Database", "before_relaxation": {"space_group": "P6_3/mmc", "cell": {"a": 2.464, "c": 6.711}, "sites": [["C", "2b", 0, 0, 0.25], ["C", "2c", "1/3", "2/3", 0.25]]}}, "values": {"volume_Å3_per_atom": 14.73, "density_g_per_cm3": 1.35, "formation_energy_eV_per_atom": 0.0, "band_gap_eV": 0.0, "magnetic_order": "none"}, "measured": ["The calculation began from the structure of COD 9011577 (Trucano and Chen, Nature, 1975, doi:10.1038/258136a0)."], "notes_on_the_results": {"notes": ["Relaxed C: space group P6_3/mmc, 4 atoms in the primitive cell, 14.73 Å³ per atom, 1.35 g/cm³", "Neighbours: C1 has 3 C at 1.43 Å. C2 has 3 C at 1.43 Å.", "The strongest bonds, judged by their lengths, form layers, and the shortest contact between those is C–C at 5.55 Å.", "DFT ends in this structure both from the starting structure and from a learned potential's guess.", "Formation energy: 0.000 eV per atom, from graphite (space group P6_3/mmc).", "Magnetism: no moments survive from a start with parallel spins.", "Band gap (revPBE): none, or under 0.05 eV, as the valence and conduction bands touch or nearly do. The density of states at the Fermi level, averaged over about 0.1 eV, is under 0.02 per eV per atom."], "on_the_method": {"caveats": ["Its layers, chains or molecules are all but unbound in this functional, so its volume probably depends on where the relaxation stopped."]}}, "run_times": {"this_calculation": ["revPBE single point, 2 runs (4 atoms, spin-polarised): 1 s (243 k-points) and 1 s (324 k-points) on 4 vCPUs (AMD EPYC).", "revPBE relaxation, unconverged (4 atoms, 1,125 k-points, 30 steps): 19 s on 4 vCPUs (AMD EPYC).", "revPBE relaxation, 5 runs (4 atoms): from 2 s (900 k-points, 2 steps) to 14 s (4,374 k-points, 8 steps) on 4 vCPUs (AMD EPYC), summing to 27 s.", "revPBE single point with band energies, 3 runs (4 atoms, 1,024 k-points): from 1 s (bands at 7 k-points) to 5 s (bands at 988 k-points) on 4 vCPUs (AMD EPYC), summing to 8 s.", "Together these used 3.7 vCPU-minutes."]}}